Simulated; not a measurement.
{"material": "amorphous Ta₀.₇Si₀.₃O₁.₇₁N₀.₄₃ on 4H-SiC", "family": "amorphous insulators on GaN and silicon carbide", "design": {"channel": "4H-SiC", "host": "Ta", "guest": "Si", "share": 0.3, "nitrogen": 0.2}, "what": "one cell of amorphous Ta₀.₇Si₀.₃O₁.₇₁N₀.₄₃", "formula": "Ta23N13O58Si10", "method": "Quenched from the melt with the learned potential PET-MAD, which also gave the vibrations, and relaxed with its cell in r²SCAN (our DFT code). The gap with vibrations is from one snapshot, so its difference from the gap at rest is noisy. A gap is at Γ. It passes over one filled level for every 20 anions, and up to as many empty ones that are spread over fewer than ten atoms. The optical permittivity is from r²SCAN in VASP.", "check_against_measurements": {"summary": "Barriers for holes were compared with 18 photoemission values from three groups, mostly of simple oxides on GaN. A change of insulator within one group's values was 0.63 eV off, against 1.03 eV for predicting no change, but among the metal oxides alone it was hardly better than predicting no change. Barriers for electrons failed the same check (1.6 eV off, no better than no change), and oxynitrides, the interface's own dipole and the other properties are unchecked.", "properties": {"barrier for holes": {"bar": "missed, with an error in a change of 0.63 eV, where 0.5 was allowed and predicting no change gives 1.03", "least_change_taken_as_resolved": "0.65 eV"}}, "failed": {"barrier for electrons": "an error in a change of 1.63 eV, against a bar of 0.50 and 1.60 for predicting no change"}}, "known_limit": "Against 12 measured cases on GaN and SiC, ten of this method's conduction edges were within about 0.8 eV, as often high as low. MgO's was about 3 eV too low, and that of an oxide of Al and Ti 1.5 eV too high. So a change in the barrier for electrons between insulators was no better than predicting none.", "caveats": ["By our own rule, a cell is partly crystallised if its cations' strongest Bragg peak is over half a perfect crystal's. Glassy ones have 0.15 to 0.4 of it, and some lie between.", "The hybrid's gaps of these glasses can miss those of real films by about 2 eV either way. Silica's is 9.9 eV against a measured 8.9 (Afanas'ev and Stesmans, 2000), and MgO's barriers on GaN are 2.3 eV for holes and 0.1 for electrons, against a measured 1.2 and 2.8 (Supardan and colleagues, 2019)."], "quench_ps": 13.8, "partly_crystallised": false, "density_g_cm3": 6.029, "optical_permittivity_zz": 3.843, "gap_ev": {"r2scan": 3.139, "hse06": 3.973, "dielectric_dependent_pbe0": 4.805, "dielectric_dependent_pbe0_with_vibrations": 4.954}, "cations": {"Si": {"anions_around": 4.0, "median_bond_angstrom": 1.642}, "Ta": {"anions_around": 5.348, "median_bond_angstrom": 1.946}}, "largest_force_left_ev_angstrom": 0.045, "structure_from_learned_potential": {"lattice_angstrom": [[11.516, 0.0, 0.0], [0.0, 11.516, 0.0], [0.0, 0.0, 11.516]], "sites_fractional": [["O", 0.2671, 0.0531, 0.5662], ["Si", 0.2654, 0.3813, 0.341], ["Ta", 0.1784, 0.1166, 0.4416], ["O", 0.6078, 0.6679, 0.0783], ["Si", 0.1248, 0.8314, 0.7349], ["O", 0.2251, 0.5129, 0.6963], ["O", 0.9879, 0.3523, 0.5185], ["Si", 0.9416, 0.2188, 0.5482], ["O", 0.3649, 0.6512, 0.3947], ["O", 0.7031, 0.4701, 0.7305], ["Ta", 0.8874, 0.1647, 0.0555], ["O", 0.3756, 0.6909, 0.044], ["N", 0.0256, 0.5984, 0.5549], ["O", 0.6769, 0.3177, 0.5703], ["O", 0.5979, 0.2628, 0.3434], ["Ta", 0.5422, 0.4026, 0.2469], ["O", 0.6567, 0.9067, 0.0609], ["O", 0.9852, 0.4355, 0.2548], ["Ta", 0.3062, 0.4304, 0.819], ["O", 0.8393, 0.5214, 0.3915], ["O", 0.1438, 0.7373, 0.9984], ["Ta", 0.7433, 0.7688, 0.1021], ["O", 0.0394, 0.8532, 0.62], ["O", 0.2606, 0.0679, 0.7864], ["N", 0.9766, 0.0402, 0.9984], ["O", 0.0499, 0.1346, 0.5567], ["O", 0.1067, 0.693, 0.7574], ["O", 0.433, 0.1127, 0.4018], ["O", 0.5055, 0.1015, 0.9685], ["O", 0.7904, 0.6379, 0.201], ["Ta", 0.7396, 0.3114, 0.7311], ["Ta", 0.497, 0.9506, 0.0189], ["Ta", 0.5772, 0.2652, 0.9771], ["O", 0.1292, 0.9327, 0.137], ["O", 0.3885, 0.3137, 0.9429], ["N", 0.2341, 0.3482, 0.1829], ["O", 0.903, 0.8115, 0.077], ["Ta", 0.0403, 0.8748, 0.0153], ["O", 0.7291, 0.2057, 0.0152], ["Ta", 0.9875, 0.7554, 0.4992], ["O", 0.1944, 0.5849, 0.1536], ["O", 0.2817, 0.5401, 0.9381], ["O", 0.4771, 0.9577, 0.1993], ["N", 0.0872, 0.9152, 0.8508], ["O", 0.8618, 0.2208, 0.6627], ["Ta", 0.0819, 0.4115, 0.1306], ["Si", 0.2432, 0.646, 0.0309], ["O", 0.7077, 0.425, 0.2131], ["O", 0.6575, 0.0513, 0.3511], ["Ta", 0.1249, 0.0864, 0.8805], ["Si", 0.7365, 0.5424, 0.2908], ["O", 0.8501, 0.3442, 0.8554], ["Ta", 0.6814, 0.192, 0.4664], ["Ta", 0.4989, 0.581, 0.0081], ["N", 0.5952, 0.5511, 0.3421], ["Ta", 0.9977, 0.4796, 0.4236], ["O", 0.453, 0.9761, 0.6707], ["O", 0.0589, 0.4885, 0.9856], ["Ta", 0.6303, 0.7705, 0.8157], ["O", 0.5887, 0.426, 0.9709], ["N", 0.8316, 0.7677, 0.4715], ["N", 0.9979, 0.2899, 0.0503], ["O", 0.6062, 0.8847, 0.5098], ["N", 0.1694, 0.4975, 0.3717], ["Ta", 0.3259, 0.2431, 0.0867], ["Si", 0.9119, 0.0963, 0.3343], ["O", 0.3364, 0.1162, 0.1913], ["O", 0.6931, 0.8231, 0.2598], ["Si", 0.0944, 0.5703, 0.6884], ["O", 0.3342, 0.9358, 0.0325], ["O", 0.0471, 0.1167, 0.3275], ["Ta", 0.732, 0.8832, 0.3996], ["Si", 0.467, 0.5523, 0.4165], ["O", 0.0917, 0.7367, 0.3661], ["Si", 0.3137, 0.9903, 0.6786], ["Ta", 0.2851, 0.9418, 0.1981], ["Ta", 0.223, 0.6527, 0.3125], ["O", 0.8773, 0.966, 0.3723], ["O", 0.4504, 0.4812, 0.1328], ["N", 0.502, 0.2524, 0.1437], ["O", 0.0108, 0.4783, 0.7549], ["Ta", 0.5104, 0.1104, 0.2736], ["O", 0.234, 0.9873, 0.3448], ["N", 0.4072, 0.4268, 0.3585], ["Ta", 0.5618, 0.5459, 0.7002], ["N", 0.8479, 0.1863, 0.436], ["N", 0.5187, 0.6258, 0.8417], ["O", 0.8561, 0.1267, 0.2081], ["O", 0.2103, 0.1545, 0.0035], ["Si", 0.5852, 0.9645, 0.6254], ["O", 0.6225, 0.239, 0.8113], ["O", 0.6482, 0.6876, 0.6734], ["O", 0.6618, 0.912, 0.7312], ["O", 0.0228, 0.1963, 0.8234], ["O", 0.6394, 0.0895, 0.5883], ["O", 0.1805, 0.3325, 0.8366], ["O", 0.2567, 0.8608, 0.6951], ["Ta", 0.0127, 0.3632, 0.8753], ["O", 0.5054, 0.8527, 0.8895], ["O", 0.7467, 0.7435, 0.9222], ["O", 0.4466, 0.4195, 0.738], ["O", 0.2898, 0.7827, 0.2291], ["O", 0.4873, 0.5577, 0.5549], ["N", 0.2312, 0.2613, 0.4114]]}, "structure_after_r2scan": {"lattice_angstrom": [[10.978, 0.169, 0.065], [0.169, 11.886, -0.047], [0.065, -0.047, 11.723]], "sites_fractional": [["O", 0.2836, 0.06, 0.5628], ["Si", 0.2606, 0.3878, 0.3383], ["Ta", 0.2003, 0.1272, 0.4361], ["O", 0.6287, 0.6482, 0.0709], ["Si", 0.1141, 0.8357, 0.7357], ["O", 0.224, 0.518, 0.7045], ["O", 0.9756, 0.3516, 0.5229], ["Si", 0.9457, 0.2184, 0.5473], ["O", 0.3662, 0.6497, 0.3928], ["O", 0.7097, 0.4639, 0.7051], ["Ta", 0.8936, 0.17, 0.0599], ["O", 0.386, 0.6827, 0.045], ["N", 0.0215, 0.5946, 0.561], ["O", 0.6591, 0.2996, 0.5707], ["O", 0.6025, 0.2569, 0.3343], ["Ta", 0.5493, 0.4007, 0.2445], ["O", 0.6565, 0.8927, 0.0641], ["O", 0.979, 0.4263, 0.2666], ["Ta", 0.3045, 0.4329, 0.8209], ["O", 0.8398, 0.5289, 0.4003], ["O", 0.1502, 0.7397, 0.9965], ["Ta", 0.7478, 0.7596, 0.1053], ["O", 0.0178, 0.8562, 0.6284], ["O", 0.2521, 0.0653, 0.7798], ["N", 0.9834, 0.0422, 0.0069], ["O", 0.0665, 0.1424, 0.5535], ["O", 0.102, 0.6998, 0.7552], ["O", 0.407, 0.1413, 0.3922], ["O", 0.506, 0.0997, 0.9718], ["O", 0.8037, 0.6356, 0.2074], ["Ta", 0.7341, 0.3075, 0.7256], ["Ta", 0.4989, 0.9516, 0.0155], ["Ta", 0.5723, 0.2616, 0.9705], ["O", 0.1271, 0.93, 0.1447], ["O", 0.3861, 0.3109, 0.9444], ["N", 0.2313, 0.3533, 0.1837], ["O", 0.909, 0.8089, 0.0794], ["Ta", 0.0465, 0.8757, 0.0171], ["O", 0.7299, 0.202, 0.0138], ["Ta", 0.9872, 0.7517, 0.5107], ["O", 0.1908, 0.5895, 0.1526], ["O", 0.2839, 0.538, 0.942], ["O", 0.4776, 0.969, 0.1971], ["N", 0.0822, 0.9157, 0.8538], ["O", 0.8655, 0.2187, 0.6642], ["Ta", 0.0725, 0.4196, 0.1359], ["Si", 0.247, 0.6442, 0.0334], ["O", 0.7207, 0.4275, 0.2157], ["O", 0.6416, 0.0502, 0.3518], ["Ta", 0.117, 0.0874, 0.8829], ["Si", 0.7438, 0.5435, 0.2923], ["O", 0.8368, 0.3507, 0.8523], ["Ta", 0.6734, 0.1811, 0.4654], ["Ta", 0.5113, 0.571, 0.0023], ["N", 0.5969, 0.5472, 0.3411], ["Ta", 0.9994, 0.4753, 0.4322], ["O", 0.4563, 0.9661, 0.6772], ["O", 0.0416, 0.4931, 0.992], ["Ta", 0.6386, 0.7674, 0.8133], ["O", 0.5938, 0.4168, 0.9652], ["N", 0.8316, 0.7725, 0.462], ["N", 0.9983, 0.2986, 0.0541], ["O", 0.6021, 0.8813, 0.5049], ["N", 0.1679, 0.5082, 0.3669], ["Ta", 0.3189, 0.2428, 0.0872], ["Si", 0.9168, 0.0944, 0.333], ["O", 0.323, 0.1192, 0.189], ["O", 0.6878, 0.815, 0.2572], ["Si", 0.0859, 0.5761, 0.6961], ["O", 0.333, 0.9305, 0.0348], ["O", 0.0595, 0.1092, 0.3319], ["Ta", 0.7283, 0.8841, 0.3898], ["Si", 0.4668, 0.5473, 0.4175], ["O", 0.0969, 0.7443, 0.3801], ["Si", 0.3107, 0.9897, 0.6743], ["Ta", 0.2894, 0.9361, 0.2038], ["Ta", 0.2225, 0.6576, 0.3101], ["O", 0.8718, 0.9676, 0.3519], ["O", 0.4608, 0.4805, 0.1318], ["N", 0.4975, 0.2527, 0.1429], ["O", 0.0014, 0.491, 0.7675], ["Ta", 0.4983, 0.1217, 0.268], ["O", 0.2496, 0.9834, 0.3491], ["N", 0.4088, 0.4274, 0.3567], ["Ta", 0.5666, 0.5508, 0.6937], ["N", 0.8487, 0.1756, 0.4414], ["N", 0.5312, 0.6243, 0.8428], ["O", 0.8628, 0.1407, 0.212], ["O", 0.2124, 0.1544, 0.9958], ["Si", 0.5919, 0.9547, 0.6234], ["O", 0.6173, 0.2341, 0.81], ["O", 0.6533, 0.6836, 0.6694], ["O", 0.6763, 0.8987, 0.7216], ["O", 0.0099, 0.2018, 0.8423], ["O", 0.6434, 0.0761, 0.5846], ["O", 0.1732, 0.3377, 0.8326], ["O", 0.2466, 0.867, 0.6822], ["Ta", 0.0037, 0.3735, 0.8818], ["O", 0.5124, 0.8562, 0.8864], ["O", 0.7575, 0.7446, 0.9187], ["O", 0.4537, 0.4248, 0.7452], ["O", 0.2951, 0.781, 0.2281], ["O", 0.4807, 0.5517, 0.5546], ["N", 0.2117, 0.2808, 0.413]]}, "run_times": ["r²SCAN and HSE06 on the channel's crystal in our DFT code (8 atoms): 8 s on 16 vCPUs (Intel Xeon).", "melt, quench and vibrations of the glass with PET-MAD, 6 runs (104 atoms): 2,052 to 2,814 s each on 4 vCPUs (AMD EPYC).", "r²SCAN relaxation of the glass in our DFT code, 6 runs (104 atoms): 312 to 762 s each on 16 vCPUs (Intel Xeon).", "levels of the glass in our DFT code, once with HSE06 and twice with dielectric-dependent PBE0, 6 runs (104 atoms): 174 to 1,198 s each on 16 vCPUs (AMD EPYC, Intel Xeon).", "melt and quench of the insulator on the channel with PET-MAD, 10 runs (273 atoms): 737 to 3,133 s each on 16 vCPUs (AMD EPYC, Intel Xeon).", "r²SCAN relaxation of the stack in our DFT code, 10 runs (369 atoms): 167 to 811 s each on 16 vCPUs (Intel Xeon)."]}